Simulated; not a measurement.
{"formula": "MnTiTe3", "space_group": "R-3", "property": "magnetic moments under pressure", "method": {"name": "r²SCAN+rVV10, from cells of slightly less and more volume with the shape and atoms relaxed, at 0 K", "program": "dft", "known_error": "In our tests of r²SCAN on three strongly magnetic metals, the net moment's fall with pressure was within 12% of the measured one in two of them, but three times too small in YFe₂, and in 29 crystals whose d ln m/d ln V was 1 or more, another meta-GGA found no magnetic order in half, and typically differed by a factor of two in the rest."}, "notes": ["The values leave out spin–orbit coupling.", "The remaining notes are on the crystal's structure and ground state.", "r²SCAN+rVV10 can give a metal moments that are too large, or that the real one lacks, and can choose the wrong order."], "caution": "The crystal's structure or ground state is in some doubt; see the notes after the results.", "structure": {"cell": {"a": 6.951, "c": 18.878}, "sites": [["Mn", "6c", 0, 0, 0.1602], ["Ti", "6c", 0, 0, 0.3315], ["Te", "18f", 0.0088, 0.3333, 0.2508]], "relaxed_in": "r²SCAN+rVV10", "starting_structure": "a calculated one from the Alexandria database"}, "values": {"log_moment_slope_with_log_volume": 0.25, "hydrostatic_bulk_modulus_GPa": 49.3}, "ground_state": {"method": "r²SCAN+rVV10", "program": "dft", "energy_above_hull_meV_per_atom": 66, "magnetic_order": "antiferromagnetic"}, "notes_on_the_results": {"notes": ["With 2% less and more volume (steps of 0.02 in ln V), and the shape and atoms relaxed, in the same magnetic order, the pressure changes by +1.02 and −0.95 GPa, which is a bulk modulus of 49.3 GPa. Each 1% of volume changes a by 0.33% and c by 0.33%.", "The integral of the spin density's size, which is 0.96 μB per atom, changes by −0.50% when squeezed and by +0.49% when stretched, so d ln m/d ln V is 0.25.", "The remaining notes are on the crystal's structure and ground state.", "The Mn and Ti ions lie on a symmetry axis and, by a rough count from the net moment, may have their d level partly filled, and no run started from a Jahn–Teller distortion that alternates from ion to ion. So r²SCAN+rVV10 could have missed a gap that needs such a distortion, or an order of the orbitals or charges.", "The ground state's bands, in r²SCAN+rVV10, touch or overlap only slightly, and that functional can close a real gap.", "Spin–orbit coupling takes the ground state's density of states at the Fermi level from 0.09 to 0.28 per eV per atom."]}, "run_times": {"this_property": ["r²SCAN+rVV10 relaxation in a fixed cell, 5 runs (10 atoms, 7×7×7 k-mesh, spin-polarised): from 45 s (1 step) to 3.3 min (4 steps) on 16 vCPUs, summing to 7.7 min."]}}